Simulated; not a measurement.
{"material": "amorphous Ti₀.₉Ta₀.₁O₂.₀₅ on 4H-SiC", "family": "amorphous insulators on GaN and silicon carbide", "design": {"channel": "4H-SiC", "host": "Ti", "guest": "Ta", "share": 0.1, "nitrogen": 0}, "what": "one periodic stack of amorphous Ti₀.₉Ta₀.₁O₂.₀₅ and 4H-SiC(0001), with two interfaces", "formula": "Ta4Ti31C120H24O84Si120", "method": "Quenched from the melt with the learned potential PET-MAD, and partly relaxed in r²SCAN with the channel's inner planes held. The barriers use this stack's line-up, HSE06 edges for the channel, and dielectric-dependent PBE0 edges for the vibrating glass. The channel is two mirrored halves, whose backs are capped with hydrogen and face each other across a gap.", "check_against_measurements": {"summary": "Barriers for holes were compared with 18 photoemission values from three groups, mostly of simple oxides on GaN. A change of insulator within one group's values was 0.63 eV off, against 1.03 eV for predicting no change, but among the metal oxides alone it was hardly better than predicting no change. Barriers for electrons failed the same check (1.6 eV off, no better than no change), and oxynitrides, the interface's own dipole and the other properties are unchecked.", "properties": {"barrier for holes": {"bar": "missed, with an error in a change of 0.63 eV, where 0.5 was allowed and predicting no change gives 1.03", "least_change_taken_as_resolved": "0.65 eV"}}, "failed": {"barrier for electrons": "an error in a change of 1.63 eV, against a bar of 0.50 and 1.60 for predicting no change"}}, "known_limit": "Against 12 measured cases on GaN and SiC, ten of this method's conduction edges were within about 0.8 eV, as often high as low. MgO's was about 3 eV too low, and that of an oxide of Al and Ti 1.5 eV too high. So a change in the barrier for electrons between insulators was no better than predicting none.", "caveats": ["By our own rule, a cell is partly crystallised if its cations' strongest Bragg peak is over half a perfect crystal's. Glassy ones have 0.15 to 0.4 of it, and some lie between.", "The hybrid's gaps of these glasses can miss those of real films by about 2 eV either way. Silica's is 9.9 eV against a measured 8.9 (Afanas'ev and Stesmans, 2000), and MgO's barriers on GaN are 2.3 eV for holes and 0.1 for electrons, against a measured 1.2 and 2.8 (Supardan and colleagues, 2019)."], "quench_ps": 14.1, "partly_crystallised": false, "strongest_bragg_peak_of_the_cations": 0.3, "barriers_ev": {"electrons": 0.332, "holes": 1.185}, "r2scan_gap_at_one_k_point_ev": 1.574, "largest_force_left_ev_angstrom": 0.098, "structure_from_learned_potential": {"lattice_angstrom": [[9.228, 5.328, 0.0], [-9.228, 5.328, 0.0], [0.0, 0.0, 47.578]], "sites_fractional": [["Si", 0.9976, 0.4977, 0.575], ["Si", 0.1653, 0.8353, 0.5772], ["Si", 0.0007, 0.9996, 0.5767], ["Si", 0.1647, 0.3325, 0.5748], ["Si", 0.3308, 0.6659, 0.5756], ["Si", 0.3312, 0.1692, 0.5759], ["Si", 0.4977, 0.5034, 0.5764], ["Si", 0.6632, 0.8333, 0.576], ["Si", 0.4935, 0.9963, 0.5779], ["Si", 0.6641, 0.3394, 0.5784], ["Si", 0.8295, 0.6654, 0.5768], ["Si", 0.8305, 0.1671, 0.5769], ["C", 0.1653, 0.6683, 0.5631], ["C", 0.3312, 0.0014, 0.5633], ["C", 0.1646, 0.1664, 0.5622], ["C", 0.3318, 0.501, 0.5623], ["C", 0.497, 0.8333, 0.5628], ["C", 0.4983, 0.3364, 0.5634], ["C", 0.6647, 0.6674, 0.5628], ["C", 0.8322, 0.0002, 0.5639], ["C", 0.6617, 0.1676, 0.5651], ["C", 0.8314, 0.4999, 0.5631], ["C", 0.9977, 0.8314, 0.5635], ["C", 0.9972, 0.331, 0.5622], ["Si", 0.1666, 0.6674, 0.5233], ["Si", 0.333, 0.0002, 0.5235], ["Si", 0.1662, 0.1664, 0.5229], ["Si", 0.3335, 0.5004, 0.5229], ["Si", 0.4994, 0.8334, 0.5232], ["Si", 0.5, 0.334, 0.5235], ["Si", 0.6663, 0.6667, 0.5232], ["Si", 0.8333, 0.0001, 0.5237], ["Si", 0.6654, 0.167, 0.5242], ["Si", 0.8326, 0.4998, 0.5234], ["Si", 0.9996, 0.8327, 0.5236], ["Si", 0.9992, 0.3325, 0.5229], ["C", 0.1667, 0.5, 0.5099], ["C", 0.3333, 0.8333, 0.5099], ["C", 0.1667, 1.0, 0.5099], ["C", 0.3333, 0.3333, 0.5099], ["C", 0.5, 0.6667, 0.5099], ["C", 0.5, 0.1667, 0.5099], ["C", 0.6667, 0.5, 0.5099], ["C", 0.8333, 0.8333, 0.5099], ["C", 0.6667, 1.0, 0.5099], ["C", 0.8333, 0.3333, 0.5099], ["C", 0.0, 0.6667, 0.5099], ["C", 0.0, 0.1667, 0.5099], ["Si", 0.1667, 0.5, 0.4701], ["Si", 0.3333, 0.8333, 0.4701], ["Si", 0.1667, 1.0, 0.4701], ["Si", 0.3333, 0.3333, 0.4701], ["Si", 0.5, 0.6667, 0.4701], ["Si", 0.5, 0.1667, 0.4701], ["Si", 0.6667, 0.5, 0.4701], ["Si", 0.8333, 0.8333, 0.4701], ["Si", 0.6667, 1.0, 0.4701], ["Si", 0.8333, 0.3333, 0.4701], ["Si", 0.0, 0.6667, 0.4701], ["Si", 0.0, 0.1667, 0.4701], ["C", 0.1667, 0.6667, 0.4569], ["C", 0.3333, 0.0, 0.4569], ["C", 0.1667, 0.1667, 0.4569], ["C", 0.3333, 0.5, 0.4569], ["C", 0.5, 0.8333, 0.4569], ["C", 0.5, 0.3333, 0.4569], ["C", 0.6667, 0.6667, 0.4569], ["C", 0.8333, 0.0, 0.4569], ["C", 0.6667, 0.1667, 0.4569], ["C", 0.8333, 0.5, 0.4569], ["C", 0.0, 0.8333, 0.4569], ["C", 0.0, 0.3333, 0.4569], ["Si", 0.1667, 0.6667, 0.4172], ["Si", 0.3333, 0.0, 0.4172], ["Si", 0.1667, 0.1667, 0.4172], ["Si", 0.3333, 0.5, 0.4172], ["Si", 0.5, 0.8333, 0.4172], ["Si", 0.5, 0.3333, 0.4172], ["Si", 0.6667, 0.6667, 0.4172], ["Si", 0.8333, 0.0, 0.4172], ["Si", 0.6667, 0.1667, 0.4172], ["Si", 0.8333, 0.5, 0.4172], ["Si", 0.0, 0.8333, 0.4172], ["Si", 0.0, 0.3333, 0.4172], ["C", 1.0, 0.5, 0.4041], ["C", 0.1667, 0.8333, 0.4041], ["C", 0.0, 0.0, 0.4041], ["C", 0.1667, 0.3333, 0.4041], ["C", 0.3333, 0.6667, 0.4041], ["C", 0.3333, 0.1667, 0.4041], ["C", 0.5, 0.5, 0.4041], ["C", 0.6667, 0.8333, 0.4041], ["C", 0.5, 1.0, 0.4041], ["C", 0.6667, 0.3333, 0.4041], ["C", 0.8333, 0.6667, 0.4041], ["C", 0.8333, 0.1667, 0.4041], ["Si", 1.0, 0.5, 0.3643], ["Si", 0.1667, 0.8333, 0.3643], ["Si", 0.0, 0.0, 0.3643], ["Si", 0.1667, 0.3333, 0.3643], ["Si", 0.3333, 0.6667, 0.3643], ["Si", 0.3333, 0.1667, 0.3643], ["Si", 0.5, 0.5, 0.3643], ["Si", 0.6667, 0.8333, 0.3643], ["Si", 0.5, 1.0, 0.3643], ["Si", 0.6667, 0.3333, 0.3643], ["Si", 0.8333, 0.6667, 0.3643], ["Si", 0.8333, 0.1667, 0.3643], ["C", 0.1667, 0.6667, 0.351], ["C", 0.3333, 0.0, 0.351], ["C", 0.1667, 0.1667, 0.351], ["C", 0.3333, 0.5, 0.351], ["C", 0.5, 0.8333, 0.351], ["C", 0.5, 0.3333, 0.351], ["C", 0.6667, 0.6667, 0.351], ["C", 0.8333, 0.0, 0.351], ["C", 0.6667, 0.1667, 0.351], ["C", 0.8333, 0.5, 0.351], ["C", 0.0, 0.8333, 0.351], ["C", 0.0, 0.3333, 0.351], ["H", 0.1667, 0.6667, 0.3286], ["H", 0.3333, 0.0, 0.3286], ["H", 0.1667, 0.1667, 0.3286], ["H", 0.3333, 0.5, 0.3286], ["H", 0.5, 0.8333, 0.3286], ["H", 0.5, 0.3333, 0.3286], ["H", 0.6667, 0.6667, 0.3286], ["H", 0.8333, 0.0, 0.3286], ["H", 0.6667, 0.1667, 0.3286], ["H", 0.8333, 0.5, 0.3286], ["H", 0.0, 0.8333, 0.3286], ["H", 0.0, 0.3333, 0.3286], ["Si", 0.0049, 0.5001, 0.0002], ["Si", 0.1699, 0.8352, 0.0019], ["Si", 0.0044, 0.0027, 0.0006], ["Si", 0.1667, 0.3333, 0.0009], ["Si", 0.3367, 0.6717, 0.9996], ["Si", 0.3346, 0.1681, 0.0005], ["Si", 0.5022, 0.5006, 0.9973], ["Si", 0.6672, 0.8375, 0.9993], ["Si", 0.5026, 0.0018, 0.0011], ["Si", 0.6674, 0.3339, 0.0008], ["Si", 0.8375, 0.6737, 0.9995], ["Si", 0.8357, 0.1703, 0.0006], ["C", 0.169, 0.6681, 0.0133], ["C", 0.3358, 0.0023, 0.0136], ["C", 0.1695, 0.1685, 0.0136], ["C", 0.3356, 0.5022, 0.0117], ["C", 0.5019, 0.836, 0.0137], ["C", 0.5008, 0.3353, 0.013], ["C", 0.6677, 0.6687, 0.0116], ["C", 0.8361, 0.0022, 0.0124], ["C", 0.6688, 0.1681, 0.0138], ["C", 0.8361, 0.5034, 0.0117], ["C", 0.0029, 0.8361, 0.0139], ["C", 0.0018, 0.3342, 0.0142], ["Si", 0.1671, 0.6666, 0.0531], ["Si", 0.3339, 0.0006, 0.0533], ["Si", 0.1672, 0.167, 0.0532], ["Si", 0.3342, 0.5006, 0.0523], ["Si", 0.5003, 0.8337, 0.0531], ["Si", 0.4999, 0.334, 0.0528], ["Si", 0.6664, 0.6667, 0.0522], ["Si", 0.8337, 0.0002, 0.0527], ["Si", 0.667, 0.1668, 0.0533], ["Si", 0.8338, 0.5008, 0.0525], ["Si", 0.0002, 0.8337, 0.0533], ["Si", 0.0003, 0.3334, 0.0534], ["C", 0.1667, 0.5, 0.066], ["C", 0.3333, 0.8333, 0.066], ["C", 0.1667, 1.0, 0.066], ["C", 0.3333, 0.3333, 0.066], ["C", 0.5, 0.6667, 0.066], ["C", 0.5, 0.1667, 0.066], ["C", 0.6667, 0.5, 0.066], ["C", 0.8333, 0.8333, 0.066], ["C", 0.6667, 1.0, 0.066], ["C", 0.8333, 0.3333, 0.066], ["C", 0.0, 0.6667, 0.066], ["C", 0.0, 0.1667, 0.066], ["Si", 0.1667, 0.5, 0.1058], ["Si", 0.3333, 0.8333, 0.1058], ["Si", 0.1667, 1.0, 0.1058], ["Si", 0.3333, 0.3333, 0.1058], ["Si", 0.5, 0.6667, 0.1058], ["Si", 0.5, 0.1667, 0.1058], ["Si", 0.6667, 0.5, 0.1058], ["Si", 0.8333, 0.8333, 0.1058], ["Si", 0.6667, 1.0, 0.1058], ["Si", 0.8333, 0.3333, 0.1058], ["Si", 0.0, 0.6667, 0.1058], ["Si", 0.0, 0.1667, 0.1058], ["C", 0.1667, 0.6667, 0.1191], ["C", 0.3333, 0.0, 0.1191], ["C", 0.1667, 0.1667, 0.1191], ["C", 0.3333, 0.5, 0.1191], ["C", 0.5, 0.8333, 0.1191], ["C", 0.5, 0.3333, 0.1191], ["C", 0.6667, 0.6667, 0.1191], ["C", 0.8333, 0.0, 0.1191], ["C", 0.6667, 0.1667, 0.1191], ["C", 0.8333, 0.5, 0.1191], ["C", 0.0, 0.8333, 0.1191], ["C", 0.0, 0.3333, 0.1191], ["Si", 0.1667, 0.6667, 0.1588], ["Si", 0.3333, 0.0, 0.1588], ["Si", 0.1667, 0.1667, 0.1588], ["Si", 0.3333, 0.5, 0.1588], ["Si", 0.5, 0.8333, 0.1588], ["Si", 0.5, 0.3333, 0.1588], ["Si", 0.6667, 0.6667, 0.1588], ["Si", 0.8333, 0.0, 0.1588], ["Si", 0.6667, 0.1667, 0.1588], ["Si", 0.8333, 0.5, 0.1588], ["Si", 0.0, 0.8333, 0.1588], ["Si", 0.0, 0.3333, 0.1588], ["C", 1.0, 0.5, 0.1719], ["C", 0.1667, 0.8333, 0.1719], ["C", 0.0, 0.0, 0.1719], ["C", 0.1667, 0.3333, 0.1719], ["C", 0.3333, 0.6667, 0.1719], ["C", 0.3333, 0.1667, 0.1719], ["C", 0.5, 0.5, 0.1719], ["C", 0.6667, 0.8333, 0.1719], ["C", 0.5, 1.0, 0.1719], ["C", 0.6667, 0.3333, 0.1719], ["C", 0.8333, 0.6667, 0.1719], ["C", 0.8333, 0.1667, 0.1719], ["Si", 1.0, 0.5, 0.2117], ["Si", 0.1667, 0.8333, 0.2117], ["Si", 0.0, 0.0, 0.2117], ["Si", 0.1667, 0.3333, 0.2117], ["Si", 0.3333, 0.6667, 0.2117], ["Si", 0.3333, 0.1667, 0.2117], ["Si", 0.5, 0.5, 0.2117], ["Si", 0.6667, 0.8333, 0.2117], ["Si", 0.5, 1.0, 0.2117], ["Si", 0.6667, 0.3333, 0.2117], ["Si", 0.8333, 0.6667, 0.2117], ["Si", 0.8333, 0.1667, 0.2117], ["C", 0.1667, 0.6667, 0.2249], ["C", 0.3333, 0.0, 0.2249], ["C", 0.1667, 0.1667, 0.2249], ["C", 0.3333, 0.5, 0.2249], ["C", 0.5, 0.8333, 0.2249], ["C", 0.5, 0.3333, 0.2249], ["C", 0.6667, 0.6667, 0.2249], ["C", 0.8333, 0.0, 0.2249], ["C", 0.6667, 0.1667, 0.2249], ["C", 0.8333, 0.5, 0.2249], ["C", 0.0, 0.8333, 0.2249], ["C", 0.0, 0.3333, 0.2249], ["H", 0.1667, 0.6667, 0.2474], ["H", 0.3333, 0.0, 0.2474], ["H", 0.1667, 0.1667, 0.2474], ["H", 0.3333, 0.5, 0.2474], ["H", 0.5, 0.8333, 0.2474], ["H", 0.5, 0.3333, 0.2474], ["H", 0.6667, 0.6667, 0.2474], ["H", 0.8333, 0.0, 0.2474], ["H", 0.6667, 0.1667, 0.2474], ["H", 0.8333, 0.5, 0.2474], ["H", 0.0, 0.8333, 0.2474], ["H", 0.0, 0.3333, 0.2474], ["O", 0.9899, 0.2008, 0.7048], ["O", 0.2466, 0.2777, 0.7103], ["O", 0.448, 0.1726, 0.8051], ["O", 0.8468, 0.6614, 0.7302], ["O", 0.0, 0.3662, 0.6602], ["O", 0.7028, 0.2601, 0.6642], ["O", 0.3911, 0.7217, 0.7479], ["O", 0.8412, 0.187, 0.966], ["O", 0.822, 0.6763, 0.8762], ["Ti", 0.0839, 0.7975, 0.8015], ["Ti", 0.7985, 0.2034, 0.7705], ["O", 0.0195, 0.9972, 0.6104], ["O", 0.3619, 0.0058, 0.7436], ["O", 0.1185, 0.9993, 0.9194], ["O", 0.2655, 0.4454, 0.6552], ["Ta", 0.0292, 0.8295, 0.9425], ["O", 0.4971, 0.905, 0.9114], ["Ti", 0.6643, 0.2572, 0.7017], ["Ti", 0.9968, 0.5454, 0.6818], ["O", 0.5005, 0.0097, 0.9661], ["O", 0.47, 0.9692, 0.6118], ["O", 0.6681, 0.8011, 0.8421], ["Ta", 0.8388, 0.5192, 0.8987], ["Ti", 0.0736, 0.0895, 0.7178], ["Ti", 0.1518, 0.3761, 0.6922], ["O", 0.6477, 0.2239, 0.7551], ["O", 0.6637, 0.3684, 0.6123], ["O", 0.0014, 0.6905, 0.9158], ["O", 0.5012, 0.6593, 0.9219], ["Ti", 0.5059, 0.1675, 0.9479], ["O", 0.1751, 1.0, 0.7064], ["Ti", 0.6792, 0.594, 0.7525], ["O", 0.3339, 0.3164, 0.9198], ["O", 0.4492, 0.7818, 0.6584], ["Ti", 0.8692, 0.9453, 0.7744], ["O", 0.1165, 0.5116, 0.7064], ["O", 0.1497, 0.3122, 0.9664], ["O", 0.1547, 0.6458, 0.6533], ["Ti", 0.4184, 0.7195, 0.7097], ["O", 0.9541, 0.86, 0.7944], ["O", 0.3477, 0.6944, 0.9656], ["O", 0.5919, 0.5167, 0.7169], ["Ti", 0.6916, 0.9809, 0.8308], ["O", 0.7834, 0.0461, 0.6674], ["O", 0.0863, 0.6971, 0.7588], ["Ti", 0.689, 0.521, 0.6374], ["O", 0.1784, 0.9202, 0.8295], ["O", 0.8169, 0.4288, 0.8638], ["O", 0.4167, 0.0166, 0.8608], ["Ti", 0.8206, 0.4646, 0.8252], ["O", 0.3063, 0.9658, 0.6599], ["Ta", 0.6626, 0.6318, 0.8544], ["O", 0.037, 0.7102, 0.6978], ["O", 0.5259, 0.4224, 0.769], ["Ti", 0.5268, 0.6941, 0.6361], ["O", 0.505, 0.4924, 0.9631], ["Ti", 0.5052, 0.4944, 0.9222], ["O", 0.3244, 0.6564, 0.6107], ["Ti", 0.5891, 0.3069, 0.782], ["O", 0.169, 0.8387, 0.9666], ["O", 0.0322, 0.2226, 0.9195], ["O", 0.8248, 0.0618, 0.8002], ["O", 0.6735, 0.5122, 0.8262], ["Ti", 0.1338, 0.9805, 0.6381], ["O", 0.7101, 0.7671, 0.7655], ["Ti", 0.2898, 0.8152, 0.7522], ["O", 0.6128, 0.8216, 0.7084], ["O", 0.8869, 0.3884, 0.9171], ["O", 0.3666, 0.5316, 0.7012], ["O", 0.8226, 0.564, 0.6665], ["Ti", 0.3334, 0.8445, 0.6387], ["O", 0.6505, 0.6667, 0.6562], ["Ti", 0.3133, 0.3121, 0.6358], ["O", 0.6454, 0.8234, 0.6102], ["O", 0.285, 0.8564, 0.7911], ["O", 0.0237, 0.0049, 0.9659], ["O", 0.7496, 0.2946, 0.8058], ["O", 0.0185, 0.4867, 0.9663], ["O", 0.3245, 0.1783, 0.6102], ["O", 0.549, 0.1816, 0.9122], ["Ti", 0.5009, 0.8019, 0.9414], ["O", 0.0071, 0.4866, 0.6088], ["Ta", 0.1616, 0.1814, 0.9366], ["O", 0.5188, 0.5219, 0.8792], ["Ti", 0.8885, 0.7465, 0.6904], ["O", 0.8443, 0.4221, 0.7115], ["O", 0.1757, 0.8468, 0.612], ["Ti", 0.9225, 0.5356, 0.7463], ["O", 0.1869, 0.1602, 0.6557], ["O", 0.316, 0.8204, 0.708], ["O", 0.0395, 0.0577, 0.7544], ["O", 0.9931, 0.6182, 0.8191], ["Ti", 0.4414, 0.3951, 0.6976], ["Ti", 0.7601, 0.0039, 0.7068], ["O", 0.4939, 0.512, 0.6115], ["O", 0.6763, 0.4852, 0.9183], ["Ti", 0.3751, 0.9976, 0.8212], ["Ti", 0.9691, 0.3286, 0.9431], ["O", 0.9415, 0.3757, 0.7612], ["O", 0.6284, 0.0802, 0.7075], ["O", 0.5302, 0.9526, 0.8172], ["O", 0.8112, 0.6535, 0.6109], ["O", 0.8628, 0.7063, 0.9651], ["O", 0.1757, 0.3432, 0.6091], ["O", 0.9939, 0.8582, 0.6598], ["O", 0.8909, 0.917, 0.7058], ["O", 0.7942, 0.0593, 0.7471], ["O", 0.787, 0.5122, 0.7736], ["Ti", 0.3443, 0.0123, 0.7055], ["Ti", 0.5501, 0.0492, 0.8853], ["O", 0.4757, 0.2257, 0.7034], ["O", 0.705, 0.0736, 0.8643], ["O", 0.6523, 0.3149, 0.9664], ["O", 0.8288, 0.1694, 0.6109], ["Ti", 0.1486, 0.4969, 0.6325], ["Ti", 0.8192, 0.1998, 0.6484], ["O", 0.6568, 0.8509, 0.9653], ["O", 0.4829, 0.3854, 0.659], ["O", 0.3349, 0.1632, 0.9651]]}, "structure_after_r2scan": {"lattice_angstrom": [[9.228, 5.328, 0.0], [-9.228, 5.328, 0.0], [0.0, 0.0, 47.578]], "sites_fractional": [["Si", 0.9977, 0.4963, 0.5747], ["Si", 0.1653, 0.8336, 0.5766], ["Si", 0.0014, 0.9986, 0.5761], ["Si", 0.1655, 0.3317, 0.5744], ["Si", 0.3294, 0.6639, 0.5756], ["Si", 0.3317, 0.1684, 0.5756], ["Si", 0.4991, 0.504, 0.5763], ["Si", 0.6645, 0.8328, 0.5757], ["Si", 0.4936, 0.9945, 0.5775], ["Si", 0.6642, 0.3366, 0.5772], ["Si", 0.8299, 0.6641, 0.5761], ["Si", 0.8311, 0.1659, 0.5764], ["C", 0.1648, 0.6669, 0.5629], ["C", 0.3316, 0.0006, 0.5632], ["C", 0.165, 0.1657, 0.5621], ["C", 0.3325, 0.5001, 0.5624], ["C", 0.4972, 0.8315, 0.5629], ["C", 0.4986, 0.336, 0.5633], ["C", 0.6655, 0.6672, 0.5627], ["C", 0.8329, 0.9994, 0.5637], ["C", 0.6621, 0.1657, 0.5648], ["C", 0.8319, 0.4987, 0.5628], ["C", 0.9978, 0.8303, 0.5632], ["C", 0.9978, 0.3301, 0.562], ["Si", 0.1664, 0.6671, 0.5232], ["Si", 0.3331, 0.0001, 0.5235], ["Si", 0.1662, 0.1663, 0.5229], ["Si", 0.3337, 0.5003, 0.5229], ["Si", 0.4993, 0.8329, 0.5233], ["Si", 0.4999, 0.334, 0.5234], ["Si", 0.6663, 0.6666, 0.5231], ["Si", 0.8335, 0.9998, 0.5235], ["Si", 0.6653, 0.1664, 0.524], ["Si", 0.8329, 0.4996, 0.5232], ["Si", 0.9996, 0.8324, 0.5234], ["Si", 0.9993, 0.3322, 0.5228], ["C", 0.1667, 0.5, 0.5099], ["C", 0.3333, 0.8333, 0.5099], ["C", 0.1667, 1.0, 0.5099], ["C", 0.3333, 0.3333, 0.5099], ["C", 0.5, 0.6667, 0.5099], ["C", 0.5, 0.1667, 0.5099], ["C", 0.6667, 0.5, 0.5099], ["C", 0.8333, 0.8333, 0.5099], ["C", 0.6667, 1.0, 0.5099], ["C", 0.8333, 0.3333, 0.5099], ["C", 0.0, 0.6667, 0.5099], ["C", 0.0, 0.1667, 0.5099], ["Si", 0.1667, 0.5, 0.4701], ["Si", 0.3333, 0.8333, 0.4701], ["Si", 0.1667, 1.0, 0.4701], ["Si", 0.3333, 0.3333, 0.4701], ["Si", 0.5, 0.6667, 0.4701], ["Si", 0.5, 0.1667, 0.4701], ["Si", 0.6667, 0.5, 0.4701], ["Si", 0.8333, 0.8333, 0.4701], ["Si", 0.6667, 1.0, 0.4701], ["Si", 0.8333, 0.3333, 0.4701], ["Si", 0.0, 0.6667, 0.4701], ["Si", 0.0, 0.1667, 0.4701], ["C", 0.1667, 0.6667, 0.4569], ["C", 0.3333, 0.0, 0.4569], ["C", 0.1667, 0.1667, 0.4569], ["C", 0.3333, 0.5, 0.4569], ["C", 0.5, 0.8333, 0.4569], ["C", 0.5, 0.3333, 0.4569], ["C", 0.6667, 0.6667, 0.4569], ["C", 0.8333, 0.0, 0.4569], ["C", 0.6667, 0.1667, 0.4569], ["C", 0.8333, 0.5, 0.4569], ["C", 0.0, 0.8333, 0.4569], ["C", 0.0, 0.3333, 0.4569], ["Si", 0.1667, 0.6667, 0.4172], ["Si", 0.3333, 0.0, 0.4172], ["Si", 0.1667, 0.1667, 0.4172], ["Si", 0.3333, 0.5, 0.4172], ["Si", 0.5, 0.8333, 0.4172], ["Si", 0.5, 0.3333, 0.4172], ["Si", 0.6667, 0.6667, 0.4172], ["Si", 0.8333, 0.0, 0.4172], ["Si", 0.6667, 0.1667, 0.4172], ["Si", 0.8333, 0.5, 0.4172], ["Si", 0.0, 0.8333, 0.4172], ["Si", 0.0, 0.3333, 0.4172], ["C", 1.0, 0.5, 0.4041], ["C", 0.1667, 0.8333, 0.4041], ["C", 0.0, 0.0, 0.4041], ["C", 0.1667, 0.3333, 0.4041], ["C", 0.3333, 0.6667, 0.4041], ["C", 0.3333, 0.1667, 0.4041], ["C", 0.5, 0.5, 0.4041], ["C", 0.6667, 0.8333, 0.4041], ["C", 0.5, 1.0, 0.4041], ["C", 0.6667, 0.3333, 0.4041], ["C", 0.8333, 0.6667, 0.4041], ["C", 0.8333, 0.1667, 0.4041], ["Si", 1.0, 0.5, 0.3643], ["Si", 0.1667, 0.8333, 0.3643], ["Si", 0.0, 0.0, 0.3643], ["Si", 0.1667, 0.3333, 0.3643], ["Si", 0.3333, 0.6667, 0.3643], ["Si", 0.3333, 0.1667, 0.3643], ["Si", 0.5, 0.5, 0.3643], ["Si", 0.6667, 0.8333, 0.3643], ["Si", 0.5, 1.0, 0.3643], ["Si", 0.6667, 0.3333, 0.3643], ["Si", 0.8333, 0.6667, 0.3643], ["Si", 0.8333, 0.1667, 0.3643], ["C", 0.1667, 0.6667, 0.351], ["C", 0.3333, 0.0, 0.351], ["C", 0.1667, 0.1667, 0.351], ["C", 0.3333, 0.5, 0.351], ["C", 0.5, 0.8333, 0.351], ["C", 0.5, 0.3333, 0.351], ["C", 0.6667, 0.6667, 0.351], ["C", 0.8333, 0.0, 0.351], ["C", 0.6667, 0.1667, 0.351], ["C", 0.8333, 0.5, 0.351], ["C", 0.0, 0.8333, 0.351], ["C", 0.0, 0.3333, 0.351], ["H", 0.1667, 0.6667, 0.3286], ["H", 0.3333, 0.0, 0.3286], ["H", 0.1667, 0.1667, 0.3286], ["H", 0.3333, 0.5, 0.3286], ["H", 0.5, 0.8333, 0.3286], ["H", 0.5, 0.3333, 0.3286], ["H", 0.6667, 0.6667, 0.3286], ["H", 0.8333, 0.0, 0.3286], ["H", 0.6667, 0.1667, 0.3286], ["H", 0.8333, 0.5, 0.3286], ["H", 0.0, 0.8333, 0.3286], ["H", 0.0, 0.3333, 0.3286], ["Si", 0.005, 0.4986, 1.0], ["Si", 0.1691, 0.8332, 0.0015], ["Si", 0.0035, 0.0011, 0.0005], ["Si", 0.1662, 0.3316, 0.0008], ["Si", 0.3357, 0.6691, 0.9994], ["Si", 0.3342, 0.1665, 0.0003], ["Si", 0.5016, 0.4987, 0.9972], ["Si", 0.6666, 0.8358, 0.999], ["Si", 0.5016, 0.0002, 0.001], ["Si", 0.6662, 0.3317, 0.0004], ["Si", 0.8364, 0.6718, 0.9993], ["Si", 0.8347, 0.1687, 0.0005], ["C", 0.1687, 0.6669, 0.0132], ["C", 0.3347, 0.0005, 0.0135], ["C", 0.1689, 0.1669, 0.0135], ["C", 0.3351, 0.5004, 0.0117], ["C", 0.5012, 0.8342, 0.0135], ["C", 0.5005, 0.3339, 0.0129], ["C", 0.6671, 0.6674, 0.0115], ["C", 0.8353, 0.0008, 0.0123], ["C", 0.6681, 0.1668, 0.0137], ["C", 0.8356, 0.5017, 0.0114], ["C", 0.0024, 0.8345, 0.0137], ["C", 0.0012, 0.3326, 0.0142], ["Si", 0.1671, 0.6665, 0.0529], ["Si", 0.3335, 0.0001, 0.0532], ["Si", 0.1672, 0.1667, 0.0531], ["Si", 0.334, 0.5002, 0.0522], ["Si", 0.5002, 0.8334, 0.0529], ["Si", 0.4998, 0.3337, 0.0526], ["Si", 0.6663, 0.6664, 0.0521], ["Si", 0.8335, 1.0, 0.0526], ["Si", 0.6669, 0.1665, 0.0532], ["Si", 0.8336, 0.5004, 0.0523], ["Si", 0.0001, 0.8334, 0.0532], ["Si", 0.0001, 0.3331, 0.0533], ["C", 0.1667, 0.5, 0.066], ["C", 0.3333, 0.8333, 0.066], ["C", 0.1667, 1.0, 0.066], ["C", 0.3333, 0.3333, 0.066], ["C", 0.5, 0.6667, 0.066], ["C", 0.5, 0.1667, 0.066], ["C", 0.6667, 0.5, 0.066], ["C", 0.8333, 0.8333, 0.066], ["C", 0.6667, 1.0, 0.066], ["C", 0.8333, 0.3333, 0.066], ["C", 0.0, 0.6667, 0.066], ["C", 0.0, 0.1667, 0.066], ["Si", 0.1667, 0.5, 0.1058], ["Si", 0.3333, 0.8333, 0.1058], ["Si", 0.1667, 1.0, 0.1058], ["Si", 0.3333, 0.3333, 0.1058], ["Si", 0.5, 0.6667, 0.1058], ["Si", 0.5, 0.1667, 0.1058], ["Si", 0.6667, 0.5, 0.1058], ["Si", 0.8333, 0.8333, 0.1058], ["Si", 0.6667, 1.0, 0.1058], ["Si", 0.8333, 0.3333, 0.1058], ["Si", 0.0, 0.6667, 0.1058], ["Si", 0.0, 0.1667, 0.1058], ["C", 0.1667, 0.6667, 0.1191], ["C", 0.3333, 0.0, 0.1191], ["C", 0.1667, 0.1667, 0.1191], ["C", 0.3333, 0.5, 0.1191], ["C", 0.5, 0.8333, 0.1191], ["C", 0.5, 0.3333, 0.1191], ["C", 0.6667, 0.6667, 0.1191], ["C", 0.8333, 0.0, 0.1191], ["C", 0.6667, 0.1667, 0.1191], ["C", 0.8333, 0.5, 0.1191], ["C", 0.0, 0.8333, 0.1191], ["C", 0.0, 0.3333, 0.1191], ["Si", 0.1667, 0.6667, 0.1588], ["Si", 0.3333, 0.0, 0.1588], ["Si", 0.1667, 0.1667, 0.1588], ["Si", 0.3333, 0.5, 0.1588], ["Si", 0.5, 0.8333, 0.1588], ["Si", 0.5, 0.3333, 0.1588], ["Si", 0.6667, 0.6667, 0.1588], ["Si", 0.8333, 0.0, 0.1588], ["Si", 0.6667, 0.1667, 0.1588], ["Si", 0.8333, 0.5, 0.1588], ["Si", 0.0, 0.8333, 0.1588], ["Si", 0.0, 0.3333, 0.1588], ["C", 1.0, 0.5, 0.1719], ["C", 0.1667, 0.8333, 0.1719], ["C", 0.0, 0.0, 0.1719], ["C", 0.1667, 0.3333, 0.1719], ["C", 0.3333, 0.6667, 0.1719], ["C", 0.3333, 0.1667, 0.1719], ["C", 0.5, 0.5, 0.1719], ["C", 0.6667, 0.8333, 0.1719], ["C", 0.5, 1.0, 0.1719], ["C", 0.6667, 0.3333, 0.1719], ["C", 0.8333, 0.6667, 0.1719], ["C", 0.8333, 0.1667, 0.1719], ["Si", 1.0, 0.5, 0.2117], ["Si", 0.1667, 0.8333, 0.2117], ["Si", 0.0, 0.0, 0.2117], ["Si", 0.1667, 0.3333, 0.2117], ["Si", 0.3333, 0.6667, 0.2117], ["Si", 0.3333, 0.1667, 0.2117], ["Si", 0.5, 0.5, 0.2117], ["Si", 0.6667, 0.8333, 0.2117], ["Si", 0.5, 1.0, 0.2117], ["Si", 0.6667, 0.3333, 0.2117], ["Si", 0.8333, 0.6667, 0.2117], ["Si", 0.8333, 0.1667, 0.2117], ["C", 0.1667, 0.6667, 0.2249], ["C", 0.3333, 0.0, 0.2249], ["C", 0.1667, 0.1667, 0.2249], ["C", 0.3333, 0.5, 0.2249], ["C", 0.5, 0.8333, 0.2249], ["C", 0.5, 0.3333, 0.2249], ["C", 0.6667, 0.6667, 0.2249], ["C", 0.8333, 0.0, 0.2249], ["C", 0.6667, 0.1667, 0.2249], ["C", 0.8333, 0.5, 0.2249], ["C", 0.0, 0.8333, 0.2249], ["C", 0.0, 0.3333, 0.2249], ["H", 0.1667, 0.6667, 0.2474], ["H", 0.3333, 0.0, 0.2474], ["H", 0.1667, 0.1667, 0.2474], ["H", 0.3333, 0.5, 0.2474], ["H", 0.5, 0.8333, 0.2474], ["H", 0.5, 0.3333, 0.2474], ["H", 0.6667, 0.6667, 0.2474], ["H", 0.8333, 0.0, 0.2474], ["H", 0.6667, 0.1667, 0.2474], ["H", 0.8333, 0.5, 0.2474], ["H", 0.0, 0.8333, 0.2474], ["H", 0.0, 0.3333, 0.2474], ["O", 0.9757, 0.1873, 0.7044], ["O", 0.2319, 0.2687, 0.7109], ["O", 0.4411, 0.1626, 0.8085], ["O", 0.8318, 0.6467, 0.7294], ["O", 0.9869, 0.3606, 0.6601], ["O", 0.681, 0.2396, 0.6608], ["O", 0.3809, 0.7137, 0.7487], ["O", 0.8389, 0.1832, 0.9659], ["O", 0.8116, 0.6539, 0.8733], ["Ti", 0.0759, 0.7853, 0.8018], ["Ti", 0.784, 0.1885, 0.7712], ["O", 0.0228, 0.9958, 0.6099], ["O", 0.3447, 0.9961, 0.7423], ["O", 0.1176, 0.9959, 0.9193], ["O", 0.2435, 0.423, 0.6567], ["Ta", 0.0265, 0.8261, 0.9425], ["O", 0.4856, 0.893, 0.9125], ["Ti", 0.6541, 0.2557, 0.6978], ["Ti", 0.9942, 0.5482, 0.6803], ["O", 0.4989, 0.0069, 0.9661], ["O", 0.4699, 0.9655, 0.6115], ["O", 0.6477, 0.7658, 0.8395], ["Ta", 0.839, 0.5131, 0.8989], ["Ti", 0.0622, 0.0776, 0.7176], ["Ti", 0.1374, 0.3687, 0.6933], ["O", 0.6264, 0.2013, 0.7604], ["O", 0.6629, 0.3625, 0.6113], ["O", 0.9979, 0.6881, 0.9153], ["O", 0.5064, 0.6551, 0.9203], ["Ti", 0.5044, 0.1624, 0.9474], ["O", 0.1644, 0.9937, 0.704], ["Ti", 0.671, 0.5794, 0.7519], ["O", 0.3339, 0.3098, 0.9198], ["O", 0.4528, 0.7762, 0.6569], ["Ti", 0.8573, 0.9295, 0.774], ["O", 0.1005, 0.504, 0.7071], ["O", 0.1492, 0.3092, 0.9663], ["O", 0.1553, 0.6414, 0.6535], ["Ti", 0.4112, 0.7119, 0.7109], ["O", 0.9453, 0.8432, 0.794], ["O", 0.3456, 0.6864, 0.9652], ["O", 0.5773, 0.5015, 0.7167], ["Ti", 0.6746, 0.9507, 0.8306], ["O", 0.7736, 0.0384, 0.667], ["O", 0.0766, 0.6846, 0.7577], ["Ti", 0.6889, 0.5115, 0.6353], ["O", 0.1689, 0.9034, 0.8307], ["O", 0.8193, 0.4111, 0.8655], ["O", 0.4088, 0.0009, 0.8621], ["Ti", 0.8216, 0.4461, 0.8271], ["O", 0.3004, 0.9545, 0.6591], ["Ta", 0.6473, 0.6001, 0.8524], ["O", 0.0195, 0.7066, 0.696], ["O", 0.5125, 0.4047, 0.7692], ["Ti", 0.547, 0.6993, 0.6372], ["O", 0.5034, 0.4896, 0.963], ["Ti", 0.5052, 0.4873, 0.9222], ["O", 0.3174, 0.6515, 0.6106], ["Ti", 0.5828, 0.305, 0.7856], ["O", 0.1672, 0.8343, 0.9662], ["O", 0.033, 0.2201, 0.9195], ["O", 0.8092, 0.0368, 0.8009], ["O", 0.6593, 0.4746, 0.8248], ["Ti", 0.133, 0.9727, 0.6371], ["O", 0.7, 0.7532, 0.765], ["Ti", 0.2769, 0.8062, 0.7513], ["O", 0.6042, 0.8183, 0.7083], ["O", 0.8874, 0.3846, 0.918], ["O", 0.3544, 0.5237, 0.7013], ["O", 0.8179, 0.5431, 0.6635], ["Ti", 0.3343, 0.8369, 0.6375], ["O", 0.6745, 0.6781, 0.6584], ["Ti", 0.307, 0.3049, 0.6358], ["O", 0.6529, 0.8246, 0.6102], ["O", 0.275, 0.8547, 0.7902], ["O", 0.0223, 0.0017, 0.9657], ["O", 0.7568, 0.2825, 0.8076], ["O", 0.0221, 0.4862, 0.9662], ["O", 0.3259, 0.1782, 0.61], ["O", 0.5515, 0.1749, 0.912], ["Ti", 0.4989, 0.7905, 0.9413], ["O", 0.0052, 0.483, 0.6087], ["Ta", 0.1608, 0.177, 0.9367], ["O", 0.5116, 0.4993, 0.8789], ["Ti", 0.8664, 0.7413, 0.6861], ["O", 0.8283, 0.4126, 0.7098], ["O", 0.1749, 0.8424, 0.6114], ["Ti", 0.9105, 0.5241, 0.7444], ["O", 0.1883, 0.1501, 0.6556], ["O", 0.3083, 0.8102, 0.7075], ["O", 0.0283, 0.0406, 0.7541], ["O", 0.9882, 0.6024, 0.8182], ["Ti", 0.4263, 0.3843, 0.6973], ["Ti", 0.7529, 0.0026, 0.7068], ["O", 0.5012, 0.5177, 0.6119], ["O", 0.6765, 0.4794, 0.9186], ["Ti", 0.3651, 0.9835, 0.822], ["Ti", 0.9705, 0.325, 0.9436], ["O", 0.9208, 0.3582, 0.7591], ["O", 0.6309, 0.0869, 0.7079], ["O", 0.5154, 0.9304, 0.8173], ["O", 0.8113, 0.6495, 0.6103], ["O", 0.8594, 0.7034, 0.9649], ["O", 0.1774, 0.3423, 0.6089], ["O", 0.9823, 0.848, 0.6576], ["O", 0.8809, 0.9071, 0.7042], ["O", 0.7838, 0.0442, 0.7476], ["O", 0.7755, 0.4965, 0.7721], ["Ti", 0.3321, 0.0032, 0.7043], ["Ti", 0.5449, 0.0347, 0.8856], ["O", 0.461, 0.2138, 0.7012], ["O", 0.6925, 0.0436, 0.8643], ["O", 0.6489, 0.3103, 0.9661], ["O", 0.8301, 0.1664, 0.6105], ["Ti", 0.1443, 0.4897, 0.6322], ["Ti", 0.8129, 0.193, 0.6476], ["O", 0.6567, 0.8468, 0.9649], ["O", 0.4782, 0.3899, 0.6588], ["O", 0.3334, 0.1604, 0.9649]]}, "definitions": "The barrier for holes is the channel's valence edge less the insulator's, and that for electrons is the insulator's conduction edge less the channel's. By our own rule, the glass's valence edge passes over one filled level for every 20 anions, which in oxides usually puts it 0.2 to 0.7 eV under the highest, and with nitrogen can put it further. Its conduction edge passes over up to as many empty levels that are spread over fewer than ten atoms.", "run_times": ["r²SCAN and HSE06 on the channel's crystal (8 atoms): 8 s on 16 vCPUs (Intel Xeon).", "melt, quench and vibrations of the glass with PET-MAD, 6 runs (107 atoms): 2,342 to 2,543 s each on 4 vCPUs (AMD EPYC).", "r²SCAN relaxation of the glass in the DFT code, 6 runs (107 atoms): 296 to 766 s each on 16 vCPUs (AMD EPYC).", "levels of the glass in the DFT code, once with HSE06 and twice with dielectric-dependent PBE0, 6 runs (107 atoms): 340 to 568 s each on 16 vCPUs (AMD EPYC, Intel Xeon).", "melt and quench of the insulator on the channel with PET-MAD, 10 runs (287 atoms): 739 to 6,506 s each on 16 vCPUs (AMD EPYC, Intel Xeon).", "r²SCAN relaxation of the stack in the DFT code, 10 runs (383 atoms): 251 to 611 s each on 16 vCPUs (Intel Xeon)."]}